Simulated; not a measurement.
{"what": "The least recoil energy that knocks N off a surface, as in sputtering and in the ion step of plasma atomic layer etching", "surface": "bare AlN(10-10)", "kick": "It's given to the N atom, along the outward normal.", "series": "Other records change the material, its ending, the modifier, its coverage, the kicked atoms or the angle.", "method": "Born–Oppenheimer molecular dynamics in plane-wave PAW DFT, with r²SCAN in VASP, a cutoff of 400 eV and no dipole correction. It has Γ alone, Gaussian smearing of 0.08 eV, whose free energy it follows, and the PAW files Al and N.", "search": "The kicked atoms are given one common velocity, and the rest start still, at 0 K. Velocity Verlet moves them on VASP's forces, with no thermostat and a time step that keeps each move under about 0.1 Å. As bonds stretch, the electrons are solved again from spin-polarised starts, and a lower state is taken. A trial near the threshold then goes back to about where that state became the lower. The energy that it still gains is added to the outward motion of the kicked atoms and their ligands. A trial ends once the leading atom has turned back, or has come clear, with whatever it carries, by 2.5 Å more than the covalent radii's sum and at least 4 Å, or by 0.8 Å less once it's over the whole slab and pulled by under 0.2 eV/Å. One that does neither in 1.6 ps or 700 steps, or that nears the slab's next image, counts as not leaving. One that is clear counts as leaving if it has energy to spare. That is its kinetic energy along the normal, less the binding that remains and the numerical drift of the total energy, of which a hot molecule, or one with atoms that weren't kicked, is charged only its rise's share. The binding comes from the slab and the fragment calculated apart, each neutral and as it stands. Kicks are tried until one that takes it off and one that doesn't lie within 6%. That assumes that a stronger kick never does less, which can fail where the atom runs into others or can take them with it. Where that seemed likely, a weaker kick was tried too.", "limits": "This is one site and one direction, and counts only the first flight. What leaves is taken to be neutral, and the electrons stay in their lowest state that was found. Their total spin is free to change, which a real flight may be too quick for, and would then cost more. There are no vibrations, which would spread the threshold, and no spin–orbit coupling, which would lower it for a heavy open-shell atom. It isn't the ion energy at which sputtering begins, since an ion passes on only part of its energy, and that has to be turned outwards.", "check_against_measurements": "Three thresholds in r²SCAN were checked against electron-beam damage. A threshold's largest part is the energy to free an atom, which was checked by 24 elements' cohesive energies, without zero-point or spin–orbit terms. In r²SCAN those are a mean of 0.36 eV (6%) off, and the differences between elements 0.51 eV (25%), of which 94% have the right sign. The three thresholds meet the marks that were set beforehand, and those differences miss theirs, of 20%. Neither check has a surface of this sort, so it's unchecked.", "slab": "Al₄₈N₄₈, over 93 Å². The slab was cut from the bulk crystal, with 4 bilayers and a bare, relaxed back. The lowest 2 are held. Its lattice is r²SCAN+rVV10's, from our DFT code. Its free atoms were relaxed in r²SCAN in VASP, to a largest force of 0.03 eV/Å.", "threshold_in_r²SCAN": {"eV": 12.2, "between_eV": [11.86, 12.51], "found": "as the middle of those two kicks, to within 2.7%", "the_N_leaves_just_above_it_as": "N", "ratio_to_the_frozen_removal_energy": 1.2}, "the_kicked_atoms": {"about": "In r²SCAN, before the kick. Bonds are judged by distance, up to 1.25 times the covalent radii's sum, but none is counted between a compound's cations, and only one for an H on a non-metal. Bader's charges scatter by about 0.1 e between like atoms.", "kicked_mass_Da": 14.0, "depth_of_the_N_under_the_highest_atom_Å": 0.84, "bonds_to_the_rest_Å": {"N–Al": [1.83, 1.83, 1.9, 1.94]}, "Bader_charges_e": {"the_kicked_N": -2.4, "mean_of_the_atoms_that_hold_it": {"Al": 2.36}}, "the_slab's_gap_on_these_k_points_eV": 3.16}, "frozen_removal_energy": {"about": "The energy to take the kicked atoms far away with every atom frozen, theirs and the slab's, as single points on the r²SCAN structure. The slab and the free atoms are each neutral, and each the lowest that a few starting spins led to. The other methods start from r²SCAN's electronic states, and only rVV10 has long-range dispersion. Nothing relaxes, so it's more than a desorption energy.", "eV": {"r²SCAN": 10.15, "r²SCAN+rVV10": 10.24, "PBEsol": 10.34, "RPBE": 9.38, "HSE06": 10.02}, "the_methods": "agree that it costs energy", "spread_eV": 0.96, "spread_%_of_r²SCAN's": 9.5, "moments_in_r²SCAN_μB": {"free N": 3, "the slab that is left": 1.0}}, "trials_in_r²SCAN": [{"kick_eV": 11.86, "outcome": "the N turned back", "after_fs": 76, "steps_calculated": 52, "highest_rise_Å": 3.58, "gained_by_changes_of_spin_state_eV": 0.05, "drift_of_the_total_energy_%_of_the_kick": 0.6}, {"kick_eV": 12.51, "outcome": "N leaves", "after_fs": 93, "steps_calculated": 67, "highest_rise_Å": 4.99, "kinetic_energy_along_the_normal_eV": 0.37, "binding_that_remains_eV": 0.09, "spare_eV": 0.23, "gained_by_changes_of_spin_state_eV": 0.11, "drift_of_the_total_energy_%_of_the_kick": 0.4}, {"kick_eV": 14.52, "outcome": "N leaves", "after_fs": 55, "steps_calculated": 57, "highest_rise_Å": 4.9, "kinetic_energy_along_the_normal_eV": 3.03, "binding_that_remains_eV": 0.12, "spare_eV": 2.85, "gained_by_changes_of_spin_state_eV": 0.44, "drift_of_the_total_energy_%_of_the_kick": 0.4}], "the_slowest_flight_that_left": {"about": "In r²SCAN, after the kick of 12.51 eV. The rise, the kinetic energy and the pull are along the normal, for the centre of mass of the kicked atoms with any ligands that hung on them, less any that have broken away. Their moment is that within the PAW spheres, which hold only part of it.", "columns": ["fs", "rise_Å", "kinetic_energy_eV", "the_cell's_potential_energy_eV", "pull_back_eV_per_Å", "moment_μB"], "rows": [[4.18, 0.54, 11.26, 1.25, 3.38, 0.0], [8.67, 1.07, 9.4, 2.92, 3.81, 0.0], [12.77, 1.52, 7.39, 4.66, 5.31, 0.0], [18.54, 2.04, 5.28, 6.51, 2.99, 0.96], [25.34, 2.58, 3.61, 7.88, 3.11, 1.14], [32.28, 3.01, 2.31, 8.82, 2.76, 1.28], [43.17, 3.53, 1.25, 9.93, 1.03, 1.51], [56.76, 4.04, 0.8, 10.85, 0.75, 1.67], [72.92, 4.51, 0.51, 11.25, 0.44, 1.79]], "hardest_pull_eV_per_Å": 5.83, "at_a_rise_of_Å": 1.78, "as_N_comes_clear": {"angle_from_the_normal_deg": 32, "kinetic_energy_of_its_sideways_motion_eV": 0.15, "kinetic_energy_of_the_slab_eV": 1.35, "largest_move_of_an_atom_of_the_slab_Å": 0.54}}, "least_energy_of_a_particle_that_could_give_the_kick": {"about": "By the kinematics of one elastic head-on collision, from the r²SCAN threshold. They hold only for one direct hit from behind the atom, as by an electron that has crossed a thin foil, and aren't thresholds for a plasma's ions.", "an_ion_eV": {"He": 17.6, "Ne": 12.6, "Ar": 15.8, "Kr": 24.8, "Xe": 35.0}, "an_electron_keV": 72.6}, "tests_of_the_method": {"The frozen removal energy in r²SCAN on a shifted 2×2 mesh": {"eV": 10.28, "difference_eV": 0.12, "difference_%": 1.2}, "The whole search in PBEsol, on the slab relaxed in it at the same lattice": {"eV": 12.16, "difference_eV": -0.02, "difference_%": -0.2, "between_eV": [11.84, 12.49], "note": "The kicks that were tried don't resolve this difference."}, "The whole search in RPBE, on the slab relaxed in it at the same lattice": {"eV": 11.36, "difference_eV": -0.83, "difference_%": -6.8, "between_eV": [11.05, 11.66]}}, "structure": {"about": "In Å, with atoms counted from 0.", "cell": [[10.556, 0.0, 0.0], [-4.685, 8.773, 0.0], [0.0, 0.0, 22.9]], "symbols": ["Al", "Al", "Al", "Al", "Al", "Al", "N", "N", "N", "N", "N", "N", "Al", "Al", "Al", "Al", "Al", "Al", "N", "N", "N", "N", "N", "N", "Al", "Al", "Al", "Al", "Al", "Al", "N", "N", "N", "N", "N", "N", "Al", "Al", "Al", "Al", "Al", "Al", "N", "N", "N", "N", "N", "N", "Al", "Al", "Al", "Al", "Al", "Al", "N", "N", "N", "N", "N", "N", "Al", "Al", "Al", "Al", "Al", "Al", "N", "N", "N", "N", "N", "N", "Al", "Al", "Al", "Al", "Al", "Al", "N", "N", "N", "N", "N", "N", "Al", "Al", "Al", "Al", "Al", "Al", "N", "N", "N", "N", "N", "N"], "positions": [[4.044, 2.313, 2.201], [1.701, 6.699, 2.201], [6.782, 3.775, 2.202], [4.439, 8.161, 2.201], [-1.037, 5.237, 2.201], [1.306, 0.851, 2.201], [3.22, 3.856, 2.0], [0.877, 8.242, 2.0], [5.958, 5.318, 2.0], [8.3, 0.931, 2.001], [-1.861, 6.78, 2.0], [0.482, 2.393, 2.0], [4.313, 5.102, 2.763], [6.656, 0.716, 2.763], [-3.505, 6.564, 2.763], [-1.162, 2.178, 2.763], [-0.767, 8.026, 2.763], [1.576, 3.64, 2.763], [3.419, 6.777, 2.84], [5.762, 2.39, 2.84], [-4.399, 8.239, 2.84], [-2.057, 3.852, 2.84], [3.024, 0.928, 2.84], [0.681, 5.315, 2.84], [5.466, 2.944, 4.681], [3.124, 7.33, 4.68], [-2.352, 4.406, 4.681], [-0.01, 0.019, 4.68], [0.386, 5.868, 4.68], [2.728, 1.482, 4.68], [4.577, 4.608, 4.64], [6.92, 0.221, 4.64], [-3.241, 6.07, 4.64], [-0.898, 1.683, 4.64], [-0.503, 7.532, 4.64], [1.84, 3.146, 4.64], [5.673, 5.851, 5.512], [8.015, 1.465, 5.512], [-2.146, 7.314, 5.512], [0.197, 2.927, 5.512], [5.277, 0.003, 5.512], [2.934, 4.389, 5.512], [4.776, 7.529, 5.535], [7.119, 3.143, 5.536], [1.644, 0.218, 5.535], [-0.699, 4.605, 5.535], [4.381, 1.68, 5.535], [2.038, 6.067, 5.535], [6.844, 3.658, 7.347], [4.501, 8.045, 7.346], [-0.974, 5.121, 7.346], [1.368, 0.734, 7.346], [1.763, 6.583, 7.346], [4.106, 2.196, 7.346], [5.948, 5.335, 7.323], [8.291, 0.949, 7.323], [-1.87, 6.798, 7.322], [0.473, 2.411, 7.322], [0.868, 8.26, 7.322], [3.21, 3.873, 7.323], [-3.524, 6.6, 8.177], [-1.181, 2.213, 8.177], [-0.786, 8.062, 8.177], [1.557, 3.675, 8.177], [6.637, 0.751, 8.177], [4.294, 5.137, 8.177], [-4.412, 8.263, 8.218], [-2.069, 3.876, 8.218], [3.011, 0.952, 8.218], [0.668, 5.339, 8.218], [5.749, 2.414, 8.218], [3.406, 6.801, 8.218], [-2.334, 4.371, 10.095], [-4.676, 8.758, 10.095], [0.404, 5.834, 10.095], [2.746, 1.447, 10.095], [3.142, 7.296, 10.095], [5.485, 2.909, 10.095], [-3.228, 6.045, 10.016], [-0.885, 1.659, 10.016], [-0.49, 7.507, 10.016], [1.853, 3.121, 10.016], [6.933, 0.197, 10.016], [4.591, 4.583, 10.016], [-2.208, 7.43, 10.653], [0.135, 3.044, 10.653], [5.215, 0.119, 10.653], [2.872, 4.506, 10.653], [7.953, 1.581, 10.653], [5.61, 5.968, 10.653], [1.653, 0.201, 10.859], [-0.69, 4.588, 10.859], [4.391, 1.663, 10.859], [2.048, 6.05, 10.859], [7.129, 3.125, 10.859], [4.786, 7.512, 10.858]], "held_atoms": [0, 1, 2, 3, 4, 5, 6, 7, 8, 9, 10, 11, 12, 13, 14, 15, 16, 17, 18, 19, 20, 21, 22, 23, 24, 25, 26, 27, 28, 29, 30, 31, 32, 33, 34, 35, 36, 37, 38, 39, 40, 41, 42, 43, 44, 45, 46, 47], "kicked_atoms": [78], "direction_of_the_kick": [0, 0, 1], "moves_of_over_0.2_Å_by_the_end_of_the_trial_at_12.51_eV": {"Al 62": [-0.1, -0.06, 0.19], "Al 65": [0.11, 0.05, 0.19], "N 78": [-0.3, 0.55, 4.99], "N 80": [-0.11, -0.07, 0.21], "N 83": [0.12, 0.05, 0.21], "Al 84": [-0.08, -0.17, 0.5], "Al 89": [0.18, -0.02, 0.51]}}, "run_times": ["r²SCAN relaxation in VASP (96 atoms): 232 s on 16 vCPUs (AMD EPYC).", "single point in VASP (r²SCAN), 6 runs (95 to 96 atoms): 63 to 377 s each on 16 vCPUs (AMD EPYC, Intel Xeon).", "single points of a free atom or molecule in VASP, in several spin states (r²SCAN) (1 atoms): 18 s on 16 vCPUs (AMD EPYC).", "a leg of a r²SCAN trajectory in VASP, 5 runs (96 atoms): 839 to 4,665 s each on 16 vCPUs (AMD EPYC, Intel Xeon).", "PBEsol relaxation in VASP (96 atoms): 153 s on 16 vCPUs (AMD EPYC).", "a leg of a PBEsol trajectory in VASP, 2 runs (96 atoms): 2,624 to 3,186 s each on 16 vCPUs (AMD EPYC).", "single point in VASP (PBEsol) (95 atoms): 114 s on 16 vCPUs (AMD EPYC).", "single points of a free atom or molecule in VASP, in several spin states (PBEsol) (1 atoms): 15 s on 16 vCPUs (Intel Xeon).", "RPBE relaxation in VASP (96 atoms): 174 s on 16 vCPUs (AMD EPYC).", "a leg of a RPBE trajectory in VASP, 3 runs (96 atoms): 2,709 to 3,156 s each on 16 vCPUs (AMD EPYC, Intel Xeon).", "single point in VASP (RPBE), 2 runs (95 atoms): 131 to 150 s each on 16 vCPUs (AMD EPYC, Intel Xeon).", "single points of a free atom or molecule in VASP, in several spin states (RPBE) (1 atoms): 11 s on 16 vCPUs (AMD EPYC).", "single points in VASP (r²SCAN, r²SCAN+rVV10, PBEsol, RPBE), 2 runs (95 to 96 atoms): 201 to 208 s each on 16 vCPUs (AMD EPYC).", "single points of a free atom or molecule in VASP, in several spin states (r²SCAN, r²SCAN+rVV10, PBEsol, RPBE) (1 atoms): 28 s on 16 vCPUs (AMD EPYC).", "r²SCAN single point in VASP, with Bader's charges by critic2 (96 atoms): 118 s on 16 vCPUs (Intel Xeon).", "single points in VASP (r²SCAN, HSE06), 2 runs (95 to 96 atoms): 364 to 464 s each on 16 vCPUs (AMD EPYC, Intel Xeon).", "single points of a free atom or molecule in VASP, in several spin states (r²SCAN, HSE06) (1 atoms): 52 s on 16 vCPUs (AMD EPYC)."]}